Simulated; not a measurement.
{"material": "amorphous Si₇₀H₃₀ at 1.919 g/cm³", "nominal_atomic_percent": {"H": 30.0, "Si": 70.0}, "how_its_cells_were_made": "Learned potentials (NEPs) cooled 6 melts of about 127 atoms (starting temperature 2000 to 2400 K) at 4.4 to 18 K/ps, at the stated density. Of several coolings of each, the amorphous one of lowest energy was annealed by the learned potential PET-MAD. The amorphous ones were 5 from NEP89 and 1 from the NEP fitted to PBEsol. VASP, in r²SCAN+rVV10 without spin, then relaxed each glass's atoms at 0 K. Springs hindered gas molecules from forming while it was hot. The density is an input. So fast a quench leaves far more dangling bonds than a real film has, and the composition may really crystallise or unmix.", "cell": "Number 2 of 6. One cell's values scatter about the glass's.", "atoms_in_the_cell": {"H": 38, "Si": 89}, "structure": {"method": "A learned potential's quench, last relaxed in r²SCAN+rVV10 by our DFT code.", "cubic_cell_side_angstrom": 12.998, "positions_angstrom": {"H": [[3.62, 6.84, 2.57], [12.56, 3.03, 12.93], [9.58, 0.01, 5.86], [8.55, 12.59, 0.63], [8.04, 5.53, 11.95], [7.05, 12.16, 8.55], [5.48, 1.35, 2.32], [5.72, 6.95, 11.72], [7.84, 0.93, 2.12], [7.71, 4.55, 6.42], [8.73, 4.01, 7.87], [6.93, 3.14, 2.74], [8.95, 0.1, 8.76], [8.54, 10.83, 3.74], [9.1, 7.24, 3.1], [4.8, 9.15, 10.58], [7.03, 11.09, 0.53], [4.64, 10.17, 6.14], [5.13, 12.56, 4.99], [12.57, 3.2, 5.42], [9.6, 5.77, 0.79], [5.31, 11.47, 10.06], [2.72, 8.2, 1.38], [1.7, 3.86, 1.86], [3.92, 11.54, 12.03], [6.05, 8.49, 2.79], [9.32, 10.65, 9.46], [11.25, 4.1, 1.63], [9.17, 10.98, 7.03], [9.05, 2.23, 3.17], [9.93, 12.47, 11.68], [3.74, 1.86, 3.43], [11.24, 1.89, 1.04], [6.14, 3.39, 8.25], [4.8, 8.35, 0.41], [7.09, 9.09, 0.15], [10.56, 11.57, 3.49], [0.84, 2.39, 3.5]], "Si": [[6.35, 5.69, 1.42], [10.2, 9.8, 0.21], [4.38, 1.86, 6.55], [3.92, 2.13, 0.33], [5.62, 4.39, 9.23], [3.1, 12.98, 6.07], [2.65, 3.64, 12.02], [0.43, 5.94, 6.26], [0.52, 12.52, 0.59], [12.36, 4.5, 10.07], [6.31, 3.71, 3.97], [3.89, 11.46, 0.53], [0.45, 11.66, 4.0], [0.7, 6.23, 0.09], [8.27, 9.86, 6.6], [2.65, 2.75, 7.9], [11.87, 4.25, 6.24], [5.9, 11.24, 8.71], [9.35, 6.6, 9.28], [6.69, 1.43, 6.88], [3.64, 2.99, 10.0], [8.03, 2.55, 12.76], [7.37, 10.75, 4.69], [4.21, 11.21, 7.13], [8.67, 6.59, 4.39], [5.94, 3.45, 0.63], [10.68, 0.92, 5.4], [11.56, 8.9, 4.55], [1.39, 0.75, 7.55], [3.42, 10.16, 3.59], [11.47, 12.77, 3.53], [9.88, 12.14, 0.15], [11.86, 4.86, 2.76], [4.24, 2.85, 4.43], [2.53, 8.38, 4.86], [6.59, 12.92, 4.98], [10.69, 8.02, 7.97], [7.05, 6.31, 8.84], [6.31, 6.02, 3.79], [12.95, 7.57, 7.78], [11.49, 0.44, 1.27], [9.48, 2.7, 4.52], [9.69, 8.19, 5.83], [12.06, 0.9, 7.3], [12.04, 11.6, 7.93], [11.56, 9.02, 2.08], [1.83, 9.55, 11.9], [8.03, 1.26, 8.92], [3.36, 8.93, 10.27], [1.46, 9.12, 6.86], [2.97, 5.94, 12.34], [5.74, 9.87, 3.27], [1.0, 3.85, 3.18], [4.97, 6.92, 0.02], [0.38, 10.53, 1.95], [0.33, 4.03, 12.15], [5.99, 11.41, 1.54], [6.56, 0.41, 2.67], [1.07, 11.95, 9.15], [4.13, 6.03, 8.22], [2.45, 4.89, 6.88], [6.81, 9.13, 8.32], [4.72, 1.29, 11.24], [2.6, 10.26, 8.51], [12.72, 6.92, 2.11], [7.62, 3.21, 5.76], [10.67, 10.08, 9.18], [3.94, 6.6, 4.02], [8.3, 8.49, 12.53], [12.79, 10.48, 5.9], [0.49, 11.44, 11.46], [2.85, 6.66, 10.08], [11.61, 3.04, 8.29], [10.05, 4.78, 10.53], [7.76, 8.08, 10.23], [9.37, 3.21, 8.93], [7.03, 1.21, 11.08], [5.8, 7.34, 7.11], [0.55, 6.57, 9.73], [0.11, 7.93, 11.58], [11.68, 9.79, 11.35], [2.48, 9.67, 1.34], [2.62, 12.4, 3.79], [8.3, 6.24, 0.23], [0.44, 7.38, 4.31], [10.33, 4.83, 4.53], [2.78, 4.63, 4.58], [6.06, 3.36, 11.3], [2.68, 0.26, 1.45]]}}, "density": {"method": "It's an input.", "g_per_cm3": 1.92}, "pressure": {"method": "The static pressure at that density, in r²SCAN+rVV10 by our DFT code.", "known_error": "It was within 1.5 GPa of VASP's in 19 films. It depends on the quench, and isn't a prediction of a deposited film's stress.", "gpa": 0.1}, "thermal_conductivity": {"method": "Calculated by the harmonic theory of Allen and Feldman, in r²SCAN+rVV10 without spin, by our plane-wave PAW DFT code. That relaxed the cell's atoms again at its volume, to 0.003 eV/Å, and found its force constants by perturbation theory, at 500 eV and the k-point (¼, ¼, ¼). They were interpolated to 4×4×4 wavevectors. The long-ranged forces of the Born charges are left out in this cell, where the filled and empty levels at that k-point, which may be a defect's, lie within 0.5 eV, and the levels there are smeared by 0.05 eV. A mode's diffusivity sums its couplings to the others by the heat flux, and we gave that sum's delta function a Gaussian's standard deviation of 1.1 meV, which is four spacings of the lower half of the modes. The modes have Bose–Einstein statistics, and the structure is frozen at every temperature. Anharmonicity, the long free paths of sound waves, any electrons' heat and a film's interfaces are left out.", "known_error": "It failed its check, and can read far too low. For 17 films of silicon nitride, silicon and carbon at room temperature, it gave a median 0.7 of the measured value, and 0.4 to 1.0 for eight in ten. It told them apart no better than one constant does. Hydrogenated silicon came out at a third of the measured value, and a bulk diamond-like carbon at under a tenth. Three carbon films read 0.8 to 1.5 at room temperature, and 0.4 to 0.9 at 100 K.", "at_300_k_w_per_m_k": 0.47, "along_x_y_and_z_at_300_k_w_per_m_k": [0.483, 0.451, 0.476], "by_temperature_w_per_m_k": {"100 K": 0.295, "150 K": 0.375, "200 K": 0.422, "250 K": 0.451, "300 K": 0.47, "400 K": 0.492, "500 K": 0.503, "600 K": 0.509}}, "run_times": ["r²SCAN+rVV10 relaxation, perturbation theory and Allen–Feldman sums in our DFT code (127 atoms): 2,220 s on 16 vCPUs (AMD EPYC)."]}